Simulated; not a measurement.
{"formula": "Ag2Ti4O9", "space_group": "C2/m", "property": "effective masses", "method": {"name": "r²SCAN without spin–orbit coupling or phonons, as the bare bands' conductivity masses, averaged over each edge's carriers at 300 K", "program": "The DFT code and BoltzTraP2 26.3.1"}, "notes": ["A carrier's mass is the harmonic mean over directions.", "The distance to the next band is the least at one k-point, among the states within 0.1 eV of the edge.", "Values are capped at 50 mₑ. A heavier mass is only rough, and the interpolation's noise can make it far too light.", "Coordinates of k are in the reciprocal axes of the conventional cell.", "The remaining notes are on the crystal's structure and ground state.", "r²SCAN puts Cu's and Ag's filled d levels too high, so such a compound's gap is typically 0.8 to 1.5 eV too narrow, and can close."], "caution": "Some of these results are doubtful; see the notes after them.", "structure": {"cell": {"a": 17.57, "b": 3.721, "c": 12.132, "beta": 110.14}, "sites": [["Ag", "4i", 0.0187, 0, 0.3801], ["Ag", "4i", 0.0597, 0, 0.1585], ["Ti", "4i", 0.2564, 0, 0.8363], ["Ti", "4i", 0.3017, 0, 0.6086], ["Ti", "4i", 0.3454, 0, 0.3821], ["Ti", "4i", 0.3853, 0, 0.1445], ["O", "4i", 0.1439, 0, 0.8436], ["O", "4i", 0.1873, 0, 0.6332], ["O", "4i", 0.229, 0, 0.4209], ["O", "4i", 0.2709, 0, 0.2057], ["O", "4i", 0.3188, 0, 0.9817], ["O", "4i", 0.3437, 0, 0.7665], ["O", "4i", 0.3881, 0, 0.5509], ["O", "4i", 0.4306, 0, 0.3354], ["O", "4i", 0.4813, 0, 0.1366]], "relaxed_in": "r²SCAN", "starting_structure": "a calculated one from the Materials Cloud three-dimensional crystals database, as copied in the data set Massive Atomic Diversity"}, "values": {"electron_mass_mₑ": 3.8, "electron_masses_by_direction_mₑ": {"along b": 1.3, "along a": 47, "normal to the ab plane": "over 50"}, "electron_density_of_states_mass_mₑ": 5.8, "effective_density_of_conduction_states_at_300_K_per_cm3": 3.5e+20, "conduction_bottom_at": "zone-boundary point k = (1, 0, 0)", "distance_to_the_next_conduction_band_eV": 0.16, "hole_mass_mₑ": 3.6, "hole_masses_by_direction_mₑ": {"along b": 1.4, "along a": 8.9, "normal to the ab plane": "over 50"}, "hole_density_of_states_mass_mₑ": 6.5, "effective_density_of_valence_states_at_300_K_per_cm3": 4.1e+20, "valence_top_at": "zone-boundary point k = (0, 0, 0.5)", "distance_to_the_next_valence_band_eV": 0.01}, "ground_state": {"method": "r²SCAN", "program": "dft", "energy_above_hull_meV_per_atom": 20, "magnetic_order": "none"}, "notes_on_the_results": {"notes": ["Electrons, whose edge lies at the zone-boundary point k = (1, 0, 0): 1.29 mₑ along b, 46.9 along a and 2700 normal to the ab plane, with a harmonic mean of 3.76. Their density-of-states mass, with all bands and valleys, is 5.83 mₑ. At the edge's own wavevector, the next band lies 0.23 eV higher. Among the states within 0.1 eV of the edge, that vertical distance falls to about 0.16 eV.", "Holes, whose edge lies at the zone-boundary point k = (0, 0, 0.5): 1.37 mₑ along b, 8.90 along a and 2200 normal to the ab plane, with a harmonic mean of 3.55. Their density-of-states mass, with all bands and valleys, is 6.46 mₑ. At the edge's own wavevector, the next band lies 0.01 eV lower. Among the states within 0.1 eV of the edge, that vertical distance is no smaller."], "on_the_method": {"known_error": "We have no test on bands as narrow as its electrons' and holes', whose masses depend strongly on the functional, and whose real carriers often hop as small polarons."}}, "run_times": {"this_property": ["r²SCAN single point with band energies, 5 runs (30 atoms, 36 k-points): from 16 s (bands at 43 k-points) to 2.0 min (bands at 320 k-points) on 16 vCPUs, summing to 4.4 min.", "BoltzTraP2, band interpolation and Boltzmann transport (30 atoms, 7 bands, 222 irreducible k-points): 6 s on 4 vCPUs (AMD EPYC).", "Together these used 70 vCPU-minutes."]}}